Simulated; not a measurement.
{"formula": "SrLaCoMnO6", "space_group": "Cm", "property": "band gap", "method": {"name": "HSE06, without phonons or spin–orbit coupling", "program": "dft", "known_error": "In our tests on 44 magnetic insulators of 3d metals, HSE06 missed the measured gap, mostly an edge of absorption, by 0.7 eV on average, and was usually too wide."}, "notes": ["Whether the gap is direct is judged in the zone of the magnetic cell, which is 4 times as large as the crystal's primitive cell and folds its bands.", "The remaining notes are on the crystal's structure and ground state.", "r²SCAN+U can choose the wrong magnetic order, or give one to a crystal that really has none.", "With a U, an order of the d orbitals can distort a crystal far more than it really does."], "structure": {"cell": {"a": 9.308, "b": 5.502, "c": 5.547, "beta": 126.2}, "sites": [["Sr", "2a", 0, 0, 0], ["La", "2a", 0.4992, 0, 0.4943], ["Co", "2a", 0.2497, 0, 0.7506], ["Mn", "2a", 0.7498, 0, 0.2503], ["O", "2a", 0.0009, 0, 0.5443], ["O", "2a", 0.4989, 0, 0.9449], ["O", "4b", 0.2237, 0.2607, 0.4689], ["O", "4b", 0.2761, 0.2529, 0.0386]], "relaxed_in": "r²SCAN+U (U = 2.3 eV on Co and 1.7 eV on Mn)", "starting_structure": "a calculated one from the Alexandria database"}, "values": {"band_gap_eV": 2.33, "gap_type": "indirect", "least_direct_gap_eV": 2.53, "sizes_of_the_largest_moments_within_atomic_spheres_μB": {"Co": 3.01, "Mn": 2.68, "O": 0.15}}, "ground_state": {"method": "r²SCAN+U", "program": "dft", "energy_above_hull_meV_per_atom": 0, "band_gap_eV": 1.26, "magnetic_order": "antiferromagnetic", "kind_of_order_is_decided_in_this_method": false}, "notes_on_the_results": {"notes": ["The remaining notes are on the crystal's structure and ground state.", "The crystal's relaxation began in space group F-43m with 10 atoms in the primitive cell, and didn't keep that symmetry."]}, "run_times": {"this_property": ["HSE06 single point with band energies (40 atoms, 18 k-points, bands at 9 k-points, spin-polarised): 3.0 min on 32 vCPUs (AMD EPYC)."]}}